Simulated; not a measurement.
{"formula": "KLiScCl5", "space_group": "C2/c", "property": "electric field gradients and quadrupole couplings", "method": {"name": "r²SCAN+rVV10", "program": "dft", "known_error": "In our tests on 74 crystals, 83 quadrupole couplings of various elements lay typically 10% from the measured ones, and within 25% four times in five, though small ones can be far off."}, "notes": ["The gradients are for atoms at rest. Vzz is the tensor's principal value of largest size. A coupling is the size of eQVzz/h, for the isotope's tabulated quadrupole moment Q (Stone, IAEA, INDC(NDS)-0833, 2021). A site's number counts its element's sites in the structure's order.", "The remaining notes are on the crystal's structure and ground state.", "The gap of a halide in r²SCAN+rVV10 is typically 25 to 35% too narrow, by our tests."], "values": {"sites": {"K": {"Vzz_1e21_V_per_m2": 2.11, "asymmetry": 0.59, "isotope": "39K", "quadrupole_coupling_size_MHz": 3.08, "highest_NQR_line_MHz": 1.62}, "Li": {"Vzz_1e21_V_per_m2": 0.038, "asymmetry": 0.55, "isotope": "7Li", "quadrupole_coupling_size_MHz": 0.037, "highest_NQR_line_MHz": 0.019}, "Sc": {"Vzz_1e21_V_per_m2": 1.69, "asymmetry": 0.1, "isotope": "45Sc", "quadrupole_coupling_size_MHz": 9.0, "highest_NQR_line_MHz": 1.93}, "Cl1": {"Vzz_1e21_V_per_m2": 7.86, "asymmetry": 0.49, "Vzz_axis": "along c", "isotope": "35Cl", "quadrupole_coupling_size_MHz": 15.5, "highest_NQR_line_MHz": 8.07}, "Cl2": {"Vzz_1e21_V_per_m2": 5.6, "asymmetry": 0.12, "Vzz_axis": "towards a neighbouring Sc", "isotope": "35Cl", "quadrupole_coupling_size_MHz": 11.1, "highest_NQR_line_MHz": 5.54}, "Cl3": {"Vzz_1e21_V_per_m2": 5.77, "asymmetry": 0.27, "Vzz_axis": "towards a neighbouring Sc", "isotope": "35Cl", "quadrupole_coupling_size_MHz": 11.4, "highest_NQR_line_MHz": 5.77}}}, "structure": {"cell": {"a": 8.258, "b": 11.453, "c": 9.338, "beta": 110.92}, "sites": [["K", "4e", 0, 0.3502, 0.25], ["Li", "4e", 0, 0.6876, 0.25], ["Sc", "4a", 0, 0, 0], ["Cl", "4e", 0, 0.0776, 0.25], ["Cl", "8f", 0.1102, 0.1953, 0.6037], ["Cl", "8f", 0.1968, 0.4329, 0.942]], "relaxed_in": "r²SCAN+rVV10", "starting_structure": "a calculated one from the Alexandria database"}, "ground_state": {"method": "r²SCAN+rVV10", "program": "dft", "energy_above_hull_meV_per_atom": 28, "magnetic_order": "none"}, "notes_on_the_results": {"notes": ["By Löwdin's projections, Cl1's p orbital along the axis of Vzz holds 1.75 electrons, and the two across it 1.88 each on average; Cl2's p orbital along the axis of Vzz holds 1.81 electrons, and the two across it 1.91 each on average; Cl3's p orbital along the axis of Vzz holds 1.80 electrons, and the two across it 1.91 each on average. These counts move charge from anions to cations, so they compare only between sites with like neighbours, and to about 0.03 electron. In our tests an imbalance of under 0.2 electron followed the gradient poorly."]}, "run_times": {"this_property": ["r²SCAN+rVV10 single point with electric field gradients (16 atoms, 100 k-points): 10 s on 16 vCPUs (Intel Xeon).", "r²SCAN+rVV10 single point (16 atoms, 100 k-points): 18 s on 16 vCPUs (Intel Xeon).", "Together these used 7.5 vCPU-minutes."]}}